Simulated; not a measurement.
{"formula": "NaLi2Np2O7", "space_group": "I4/mmm", "property": "magnetic ground state among collinear orders", "method": {"name": "r²SCAN", "program": "dft", "known_error": "On compounds of Ce, Yb and the actinides in our tests, it told rightly whether a magnet has a net moment or is an antiferromagnet in 29 of 41, and gave moments to 30 of 43 that have no magnetic order."}, "notes": ["The moments are spins alone, and a site's is that within a sphere whose radius is about 0.4 of its atom's shortest bond.", "A label such as O2 counts that element's sites, in the structure's order.", "The values with spin–orbit coupling rest on a further run, with no atom moved and the spins started along c. All the others leave it out. A small change in an actinide's spin doesn't show that the coupling matters little.", "A partly filled 5f shell has several states in r²SCAN, and a calculation can end in one that is up to 0.1 eV per atom above the lowest, with another gap and another ranking of the magnetic orders.", "The moments on neptunium are the spins alone, without the orbital moment, which opposes the spin and is usually as large or larger. The real moments on neptunium, and their order, may be quite different, or they may vanish.", "r²SCAN can give a metal moments that are too large, or that the real one lacks, and can choose the wrong order."], "caution": "Some of these results are doubtful; see the notes after them.", "structure": {"cell": {"a": 4.23, "c": 17.765}, "sites": [["Na", "2a", 0, 0, 0], ["Li", "4d", 0, 0.5, 0.25], ["Np", "4e", 0, 0, 0.3823], ["O", "2b", 0, 0, 0.5], ["O", "4e", 0, 0, 0.2717], ["O", "8g", 0, 0.5, 0.1162]], "relaxed_in": "r²SCAN", "starting_structure": "a calculated one from the Alexandria database"}, "values": {"magnetic_order": "antiferromagnetic", "kind_of_order_is_decided_in_this_method": true, "net_moment_μB_per_formula_unit": 0.0, "site_moments_μB": {"Np": [1.37, -1.37], "O2": [0.08, -0.08], "O3": [0.06, -0.06]}, "with_spin_orbit": {"sizes_of_spin_moments_μB": {"Np": 1.16}}, "without_it_on_the_same_k_points": {"sizes_of_spin_moments_μB": {"Np": 1.37}}, "list_of_orders_from_another_structure_or_filling": [{"order": "spins opposed in all of the Np–Np pairs at 4.19 Å, half at 4.22 Å and half at 5.57 Å", "energy_meV_per_magnetic_atom": -28}, {"order": "spins opposed in none of the Np–Np pairs at 4.19 Å, half at 4.22 Å and half at 5.57 Å", "energy_meV_per_magnetic_atom": -18.4}, {"order": "spins opposed in all of the Np–Np pairs at 4.19 Å, none at 4.22 Å and none at 5.57 Å", "energy_meV_per_magnetic_atom": -8.4}, {"order": "the ground state's order (spins opposed in all of the Np–Np pairs at 4.19 Å, none at 4.22 Å and all at 5.57 Å)", "energy_meV_per_magnetic_atom": -8.2}, {"order": "parallel spins", "energy_meV_per_magnetic_atom": 0}, {"order": "spins opposed in all of the Np–Np pairs at 4.19 Å, all at 4.22 Å and half at 5.57 Å", "energy_meV_per_magnetic_atom": 58}]}, "ground_state": {"method": "r²SCAN", "program": "dft", "energy_above_hull_meV_per_atom": 97}, "notes_on_the_results": {"notes": ["By their coarse meshes of k-points, the list's energies can be several meV off.", "Spins are opposed in all of the Np–Np pairs at 4.18 Å and in none at 4.23 Å. The spins form alternating (001) layers, 4.2 to 4.7 Å apart. The pairs that O bridges at over 140° are Np–O–Np at 4.18 Å (180°), all opposed; and Np–O–Np at 4.23 Å (178°), all parallel.", "This is the lowest state found from nine collinear starts. The list's distances and energies, per Np, are from rougher runs with fewer k-points, on the structure to which parallel spins first relaxed. With the two compared states relaxed and with the full k-points, this state lies 6.2 meV per Np below parallel spins. The order that is lowest in the list ends 7.1 meV per Np above this one. The list leaves out further states, from +0.7 up.", "Parallel spins gain 29 meV per Np by a distortion that changes the crystal's symmetry, to which an opposed order led, and the comparison allows for that. Much of that gain may come from another filling of the f orbitals, and not from the atoms' moves.", "A distortion to a lower symmetry strains the crystal by up to 0.4% and shifts atoms by up to 0.01 Å, which is averaged out in the structure that is given.", "The list is from before parallel spins gained 29 meV per Np, so its differences hold much of that gain, and aren't couplings of the spins.", "The ground state's Fermi level lies about 0.7 eV above a gap of about 0.5 eV, with 1 electron between them for every 12 atoms. r²SCAN puts the filled 5f levels of neptunium too high and the empty ones too low, which can close a gap. Such salts are usually insulators, so the real crystal may well have a gap.", "Spin–orbit coupling takes the ground state's density of states at the Fermi level from 0.22 to 0.31 per eV per atom."]}}